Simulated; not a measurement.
{"formula": "Li2Ti2Ni2GaAl", "space_group": "P-4m2", "property": "orbital make-up of the electronic states", "method": {"name": "r²SCAN, with Löwdin's projections of the states", "program": "our DFT code", "known_error": "In our tests on 61 crystals, our DFT code and VASP agreed within 0.05 eV on a centre and 1 point on a share nine times in ten, but another choice of orbitals often changes a share by 10 to 60% of itself, and typically moves a centre by 0.1 eV, or by 0.3 for an early metal's d and 0.7 for a metal's p."}, "notes": ["Our DFT code projects the states on free atoms' orbitals, made orthogonal by Löwdin's method, and our own script averages over energy, so counts and shares are approximate.", "A shell's centre is the mean energy of the middle 80% of its filled states, over all its element's atoms, and its marks are the means around their 10% and 90% points. Its count includes its share of the bonds, so a formally empty shell has one too.", "Energies are from the valence-band top, and states are counted down to −12 eV, or −17 for Ti 3d, Ga 4s, Ga 4p and Al 3p. A shell may have gaps between its marks, so its centre is a mean and needn't be a level. Weight in a distant band can pull a mark far out, and the centre too.", "The shares of the highest filled and the lowest empty state are means over any states that are degenerate with them. Those within 0.3 eV can differ, since a flatter band nearby can outweigh that state.", "The rest of the states lies in shells that aren't named, such as most elements' outer s, or in no orbital, as between the atoms. Most metals' empty p shells aren't projected on, so their neighbours' counts and shares take in part of that weight.", "The remaining notes are on the crystal's structure and ground state.", "In an intermetallic compound, boride, carbide or silicide of a transition metal, the gap in r²SCAN can be too wide as well as too narrow."], "structure": {"cell": {"a": 4.153, "c": 5.878}, "sites": [["Li", "2g", 0, 0.5, 0.2452], ["Ti", "1a", 0, 0, 0], ["Ti", "1c", 0.5, 0.5, 0.5], ["Ni", "2g", 0, 0.5, 0.7475], ["Ga", "1b", 0.5, 0.5, 0], ["Al", "1d", 0, 0, 0.5]], "relaxed_in": "r²SCAN", "starting_structure": "a calculated one from the Open Quantum Materials Database"}, "values": {"filled_shells": {"Ti 3d": {"electrons_per_atom": 3.0, "centre_eV": -1.35, "lower_mark_eV": -3.8, "upper_mark_eV": -0.2}, "Ni 3d": {"electrons_per_atom": 8.8, "centre_eV": -2.05, "lower_mark_eV": -2.9, "upper_mark_eV": -1.1}, "Ga 4s": {"electrons_per_atom": 1.2, "centre_eV": -6.66, "lower_mark_eV": -8.0, "upper_mark_eV": -3.3}, "Ga 4p": {"electrons_per_atom": 3.0, "centre_eV": -2.22, "lower_mark_eV": -4.4, "upper_mark_eV": -0.4}, "Al 3p": {"electrons_per_atom": 2.9, "centre_eV": -2.13, "lower_mark_eV": -4.3, "upper_mark_eV": -0.3}}, "shares_within_0.3_eV_of_the_valence_band_top_percent": {"Ti 3d": 54, "Ni 3d": 18, "Al 3p": 12, "Ga 4p": 9, "the rest": 7}, "shares_within_0.3_eV_of_the_conduction_band_bottom_percent": {"Ti 3d": 54, "Ni 3d": 30, "Al 3p": 5, "Ga 4p": 5, "the rest": 6}, "shares_of_the_highest_filled_state_percent": {"Ti 3d": 80, "Al 3p": 7, "Ga 4p": 4, "Ni 3d": 2, "the rest": 7}, "shares_of_the_lowest_empty_state_percent": {"Ti 3d": 46, "Ni 3d": 36, "Al 3p": 5, "Ga 4p": 5, "the rest": 7}}, "ground_state": {"method": "r²SCAN", "program": "our DFT code", "energy_above_hull_meV_per_atom": 0, "magnetic_order": "none"}, "run_times": {"this_property": ["Our DFT code, r²SCAN single point with density of states (8 atoms, 245 k-points, 1,960-point k-mesh for the density of states): 68 s on 4 vCPUs (Intel Xeon)."]}}